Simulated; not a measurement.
{"formula": "C10H20N6NiO8S2", "space_group": "P-1", "property": "relaxed structure and formation energy", "method": {"name": "r²SCAN+rVV10", "program": "dft", "known_error": "On molecular and organic crystals with hydrogen in our tests, none with a Hubbard U, it put 14 formation energies 0.1 eV per atom below their measured enthalpies, and made volumes 5% too small, on average. Its competing phases and elements may have used any of our builds. Put on one zero, their energies agreed within 0.13 meV per atom in nine of ten, but about one magnetic run in fifty ended in another state."}, "notes": ["The hull is built from a list of measured and predicted phases of these elements, in the same method. Most of those were relaxed by a learned potential and then loosely by DFT, which in a few left the potential's cell as it was.", "In our tests the cohesive energies of 22 transition metals missed by 0.4 eV per atom on average, and a compound carries its elements' errors in proportion.", "The formation energy leaves out zero-point energy, which matters with so much hydrogen, and in our tests those of compounds rich in N–H bonds lay 0.06 to 0.19 eV per atom below their measured enthalpies.", "The cohesive energy is relative to free atoms, and not to free molecules.", "An organic compound can lie far above the hull and still keep, since its bonds change only over high barriers.", "The groups are judged by their atoms' distances, and leave out bonds to metals.", "A label such as C1 counts that element's sites, in the structure's order.", "Our list of phases has no other structure of this formula, so none was compared."], "caution": "Some of these results are doubtful; see the notes after them.", "values": {"formation_energy_eV_per_atom": -0.508, "energy_above_hull_meV_per_atom": 154, "cohesive_energy_eV_per_atom": 4.47, "band_gap_eV": 1.85, "gap_is_direct": false, "least_direct_gap_eV": 1.88, "density_g_per_cm3": 1.9, "volume_Å3_per_atom": 8.83, "magnetic_order": "none", "covalent_groups_of_non_metals_per_formula_unit": {"CH5N3S": 2, "C4H4O4": 1, "C4H6O4": 1}, "dimensions_of_bonding": 0, "is_polar": false, "nearest_neighbours_Å": {"N–H": 1.02, "O–H": 1.05, "C–H": 1.09, "C–O": 1.24, "C–N": 1.32, "C–S": 1.72, "Ni–N": 1.9}, "neighbours": {"Ni": "2 N at 1.90 Å (180° apart) and 2 S at 2.15 Å [NiN₂S₂ square]", "C1": "2 N at 1.32 and 1.33 Å (121° apart) and 1 S at 1.72 Å", "C2 and C3": "2 O at 1.24 to 1.30 Å (123° apart) and 1 C at 1.50 to 1.51 Å", "C4 and C5": "2 H at 1.09 Å (107 to 108° apart) and 2 C at 1.50 to 1.54 Å (C–C–C 110 to 111°)", "O1, O3 and O4": "1 C at 1.24 to 1.27 Å", "O2": "1 H at 1.05 Å and 1 C at 1.30 Å", "N1": "1 H at 1.05 Å, 1 C at 1.33 Å and 1 N at 1.42 Å (C–N–N 118°)", "N2": "2 H at 1.03 and 1.04 Å (108° apart), 1 N at 1.42 Å and 1 Ni at 1.90 Å (N–N–Ni 116°)", "N3": "2 H at 1.02 and 1.03 Å (121° apart) and 1 C at 1.32 Å", "H1": "1 O at 1.05 Å, facing 1 O at 1.44 Å (O–H···O 180°)", "H2, H6 and H8": "1 N at 1.02 to 1.04 Å, facing 1 O at 1.81 to 1.87 Å (N–H···O 169 to 177°)", "H3": "1 N at 1.05 Å, facing 1 O at 1.69 Å (N–H···O 172°)", "H4": "1 N at 1.03 Å, facing 1 O at 2.06 Å (N–H···O 144°)", "H5, H7, H9 and H10": "1 C at 1.09 Å", "S": "1 C at 1.72 Å and 1 Ni at 2.15 Å (C–S–Ni 98°)"}, "lowest_mixture_of_other_formulas": [{"formula": "NH4CH2O2N", "space_group": "Ibam", "share_of_atoms": 0.585, "formation_energy_eV_per_atom": -0.731, "structure_is_from": "the Materials Project"}, {"formula": "NH4HCO3", "space_group": "Pccn", "share_of_atoms": 0.213, "formation_energy_eV_per_atom": -0.965, "structure_is_from": "the Materials Project"}, {"formula": "C", "share_of_atoms": 0.138}, {"formula": "NiS2", "space_group": "Pa-3", "share_of_atoms": 0.064, "formation_energy_eV_per_atom": -0.46, "structure_is_from": "the Materials Project"}], "energy_above_that_mixture_meV_per_atom": 154}, "measured": ["Measured at an unlisted temperature: a = 6.389 Å, b = 8.488 Å, c = 8.948 Å, α = 102.69°, β = 107.06° and γ = 98.93° (Acta Crystallographica E, 2003; COD 2202124). The relaxed volume is 5.6% smaller. In the measured cell, the relaxed fractional coordinates put every atom but H within 0.10 Å of its measured place, and every H within 0.33 Å. A measured place of H is often rough, above all where it was found with X-rays, which hardly see H and put it too near the atom that it is bonded to.", "Measured: volume 9.36 Å³/atom (293 K, diffraction)."], "structure": {"cell": {"a": 6.335, "b": 8.218, "c": 8.861, "alpha": 104.66, "beta": 107.13, "gamma": 97.92}, "sites": [["Ni", "1a", 0, 0, 0], ["C", "2i", 0.1293, 0.8864, 0.2964], ["C", "2i", 0.2555, 0.3176, 0.4777], ["C", "2i", 0.294, 0.614, 0.8867], ["C", "2i", 0.3932, 0.5271, 0.0118], ["C", "2i", 0.414, 0.428, 0.4249], ["O", "2i", 0.0425, 0.3013, 0.4144], ["O", "2i", 0.0876, 0.5384, 0.7873], ["O", "2i", 0.3418, 0.2465, 0.5832], ["O", "2i", 0.403, 0.7465, 0.8788], ["N", "2i", 0.0887, 0.1098, 0.7423], ["N", "2i", 0.1839, 0.0418, 0.8722], ["N", "2i", 0.2296, 0.831, 0.4204], ["H", "2i", 0.0324, 0.6056, 0.702], ["H", "2i", 0.1364, 0.7823, 0.4829], ["H", "2i", 0.1894, 0.1524, 0.6788], ["H", "2i", 0.2216, 0.9264, 0.8229], ["H", "2i", 0.2667, 0.4161, 1.0003], ["H", "2i", 0.3352, 0.1272, 0.9522], ["H", "2i", 0.3185, 0.4828, 0.3342], ["H", "2i", 0.3886, 0.8107, 0.4326], ["H", "2i", 0.4376, 0.6197, 0.1356], ["H", "2i", 0.5026, 0.3429, 0.3632], ["S", "2i", 0.279, 0.9581, 0.1834]], "relaxed_in": "r²SCAN+rVV10", "before_relaxation": {"source": "a measured one from the Crystallography Open Database", "space_group": "P-1", "cell": {"a": 6.389, "b": 8.488, "c": 8.948, "alpha": 102.69, "beta": 107.06, "gamma": 98.93}, "sites": [["Ni", "1a", 0, 0, 0], ["C", "2i", 0.1279, 0.8896, 0.2971], ["C", "2i", 0.2538, 0.32, 0.4769], ["C", "2i", 0.2999, 0.6167, 0.8898], ["C", "2i", 0.3934, 0.5249, 0.0105], ["C", "2i", 0.4086, 0.4377, 0.4284], ["O", "2i", 0.0431, 0.2944, 0.4085], ["O", "2i", 0.0952, 0.5448, 0.7904], ["O", "2i", 0.3412, 0.2489, 0.5805], ["O", "2i", 0.4057, 0.7477, 0.8852], ["N", "2i", 0.0869, 0.1083, 0.7407], ["N", "2i", 0.1822, 0.0406, 0.8709], ["N", "2i", 0.2269, 0.8328, 0.4196], ["H", "2i", 0.043, 0.602, 0.722], ["H", "2i", 0.161, 0.803, 0.487], ["H", "2i", 0.167, 0.122, 0.683], ["H", "2i", 0.211, 0.95, 0.833], ["H", "2i", 0.2809, 0.426, 0.9945], ["H", "2i", 0.31, 0.101, 0.93], ["H", "2i", 0.3194, 0.4967, 0.3629], ["H", "2i", 0.343, 0.803, 0.423], ["H", "2i", 0.4293, 0.595, 0.1203], ["H", "2i", 0.4778, 0.3732, 0.3613], ["S", "2i", 0.2797, 0.9597, 0.1846]]}}, "notes_on_the_results": {"notes": ["DFT reaches this structure both by itself and after a learned potential has taken the relaxation's first steps. No distortion of lower symmetry was looked for, except any that an order of spins or orbitals brings, so the crystal may be unstable against one.", "Its volume ends 6% smaller than in the measured structure from which it began. The calculation leaves out thermal and zero-point expansion.", "The strongest bonds, judged by their lengths, form separate NiC₂N₆H₁₀S₂, C₄H₆O₄ and C₄H₄O₄ groups, and the shortest contact between those is O–H at 1.44 Å. Between atoms other than H it is O–O at 2.50 Å.", "The formation energy is relative to ferromagnetic fcc Ni, graphite, O₂ molecules, N₂ molecules, H₂ molecules and orthorhombic S₈.", "No moments survive from a start with parallel spins.", "The band gap is indirect, from a point near k = (0.34, 0.23, −0.42) to the zone-boundary point k = (0.5, 0, 0). The least direct gap lies at the zone-boundary point k = (−0.5, 0.5, 0.5). Here k is in the reciprocal axes of the conventional cell.", "In our tests on crystals of molecules, so narrow a gap in r²SCAN+rVV10 was typically 40 to 50% narrower than HSE06's."]}, "run_times": {"relaxation_and_ground_state": ["The learned potential PET-OMat, first guess at the structure, which DFT may not use (47 atoms): 26 s on 4 vCPUs (AMD EPYC).", "r²SCAN+rVV10 single point, 2 runs (47 atoms, spin-polarised): 14 s (24 k-points) and 16 s (36 k-points) on 16 vCPUs (AMD EPYC).", "r²SCAN+rVV10 relaxation, 4 runs (47 atoms): from 18 s (36 k-points, 2 steps) to 26 s (24 k-points, 14 steps) on 16 vCPUs (AMD EPYC), summing to 81 s.", "r²SCAN+rVV10 single point with band energies, 3 runs (47 atoms, 36 k-points): from 16 s (bands at 55 k-points) to 21 s (bands at 118 k-points) on 16 vCPUs (AMD EPYC), summing to 53 s.", "Together these used 45 vCPU-minutes."]}}